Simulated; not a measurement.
{"material": "amorphous SiO₂/largely crystalline HfO₂ with an oxide layer of Ta, at 3.6×10¹⁴ cations/cm²", "family": "thinner and thicker dipole layers between amorphous silica and largely crystalline hafnia", "design": {"dopant": "Ta", "codopant": null, "share": 50, "cations": 4}, "added_cations_1e14_per_cm2": {"Ta": 3.63}, "method": "Learned potentials made this structure. NEP89 quenched the two films, and PET-MAD relaxed them, and then, with every mass set to 25 u, melted the middle of the stack at 5000 K, held it at 3200 K for 4.5 ps, cooled it to 1400 K in 9 ps and then to 100 K, and relaxed it. r²SCAN at 500 eV (PAW, Γ point, dipole correction) then relaxed it for up to 12 steps, towards 0.12 eV/Å. Atoms tagged 0 stayed where the potentials put them, and those tagged 2 moved as one body. The undoped stacks' and crystalline oxides' values were calculated beforehand in the DFT code, with the same PAW files. A threshold shift is the vacuum step of a blank, which is the same stack with a layer of HfO₂, less this stack's. The blank's layer has as many cations as this one. What HSE06 adds to the blank is taken from a blank with eight. No cell was tested for whether bonds still join the silica to the hafnia.", "check_against_measurements": "At this dose the method failed its check. With La, Al and Y, mean shifts from the blank were 0.165 V off, where predicting no shift gives 0.166, though the three came out in the measured order. From the stack with no layer, which wasn't the check's zero, they were 0.05 V off. The measured values were interpolated or scaled from other doses, and the other elements and quantities are unchecked at this one. Measured with Ta alone, in other stacks: about +0.1 V from a cap of unknown dose (Sato et al., VLSI Symposium 2008).", "limits": "There is no silicon channel, gate metal or fixed charge, and the layer was put at the interface by hand. The potentials have no explicit long-range electrostatics. PET-MAD's energies favour large dipoles more than r²SCAN's do, so it probably exaggerates differences between layers. The slab's free faces can set its gap. The melt's height is fixed by an assumed volume for each oxide, which the added thickness mostly repeats.", "note": "This is one small glass. Its step scatters from glass to glass by 0.6 to 1.2 V, depending on the layer, so only the mean of many is a prediction. A state's shares are as the DFT code divides it among the atoms, and another division would give other shares.", "zero_of_the_shifts": "The blank only adds HfO₂ to HfO₂, which should shift nothing, yet its vacuum step lies 0.21 ± 0.05 V from that of the stack with no layer, for an unknown cause. So the zero of these shifts is unsure by about that much, and those from the blank were mostly more negative than the measured ones.", "threshold_shift_of_all_cells_V": {"mean": -0.264, "standard_error": 0.068, "cells": 128, "mean_from_the_stack_with_no_layer": -0.051}, "r2SCAN": {"vacuum_step_hafnia_less_silica_eV": -1.933, "slab_gap_eV": 4.055, "highest_filled_state_shares": {"O": 0.96, "Si": 0.02, "Hf": 0.02, "Ta": 0.01}, "lowest_empty_state_shares": {"O": 0.36, "Si": 0.01, "Hf": 0.15, "Ta": 0.48}, "threshold_shift_V": 0.59, "largest_force_left_eV_per_angstrom": 0.813, "dopants": {"Ta": {"effective_coordination_number": 4.38, "oxygen_bond_angstrom": 1.905, "share_of_its_oxygens_on_Si": 0.28, "share_of_its_oxygens_on_Hf": 0.78}}, "Si_O_Si_bridges": 42, "oxygens_on_one_Si": 12, "O_O_bonds": 0}, "structure_from_the_learned_potentials": {"cell_angstrom": [10.5, 10.5, 28.0], "elements": "O O O O O Si Si O Si Si Si O Si Si O O O Si O Si Si O O Si Si Si O O O O O Si O O O O O O O O Si O O O Si O O O O O O O O Si O O O Si Si O Si Si Si O Si O Si O O O O O Hf O O O Hf O Hf O O O O O O O Hf O O O Hf Hf O O O O Hf O O O O O O Hf Hf O Hf O Hf O O Hf O O Hf Hf O O Hf O Hf O Hf O Hf O Hf O O Hf O Hf O O Hf O O O O O O O Hf Hf O O O Ta O Ta Ta O O O O O O Ta", "tags": "10101100000011110010110100110001001100111010000101011100101101001011011021122222121211221221222121211111111222211122211221121112221212122121121111111111111111", "positions_angstrom": [[9.242, 7.446, 9.944], [6.463, 9.793, 5.253], [8.346, 6.361, 12.216], [7.145, 3.904, 5.634], [3.584, 6.826, 12.552], [9.27, 0.863, 8.982], [5.062, 9.721, 6.092], [4.737, 3.018, 6.177], [2.286, 0.317, 6.171], [1.471, 7.931, 7.44], [6.609, 5.971, 8.527], [3.157, 4.156, 7.907], [4.233, 3.792, 13.877], [1.091, 6.174, 14.429], [1.11, 8.192, 9.048], [2.378, 5.404, 10.401], [5.326, 6.929, 8.152], [5.747, 4.28, 6.369], [1.261, 5.636, 12.887], [3.699, 2.698, 7.367], [10.391, 8.578, 10.093], [5.049, 2.914, 10.902], [3.79, 0.089, 5.535], [2.674, 5.574, 12.029], [8.681, 3.822, 6.202], [6.807, 9.943, 8.521], [9.79, 10.05, 9.753], [9.148, 7.295, 17.162], [4.597, 8.189, 5.982], [6.177, 4.528, 7.92], [0.676, 4.201, 8.546], [3.944, 2.111, 10.076], [8.748, 3.639, 7.822], [8.982, 10.395, 5.314], [0.191, 5.337, 15.513], [6.956, 6.052, 10.078], [1.889, 9.407, 6.883], [8.011, 6.479, 7.806], [9.712, 2.232, 9.745], [7.645, 0.832, 8.819], [2.16, 4.234, 9.242], [4.516, 2.015, 8.586], [7.177, 3.755, 12.014], [9.978, 0.842, 7.53], [9.97, 1.032, 5.915], [5.452, 10.163, 7.631], [8.366, 7.775, 5.491], [2.496, 2.855, 10.051], [2.732, 6.909, 7.188], [2.435, 9.392, 11.875], [0.962, 0.732, 5.307], [7.468, 4.366, 15.623], [3.796, 0.622, 10.615], [3.656, 10.398, 12.043], [9.45, 2.54, 5.555], [2.49, 1.681, 7.045], [7.533, 9.193, 12.596], [7.912, 9.303, 5.832], [6.484, 9.952, 11.593], [6.565, 9.402, 10.043], [9.066, 6.73, 6.546], [8.502, 6.188, 10.624], [4.341, 6.862, 6.842], [4.889, 5.607, 5.938], [6.127, 2.558, 12.038], [9.337, 5.275, 5.864], [9.715, 3.731, 9.115], [5.036, 9.554, 12.213], [0.046, 7.358, 6.876], [0.398, 7.66, 14.336], [9.269, 4.819, 10.207], [7.828, 9.237, 7.466], [9.603, 9.167, 21.207], [3.167, 3.178, 14.899], [0.769, 0.2, 14.059], [0.216, 0.417, 20.927], [6.935, 7.416, 22.298], [5.783, 2.166, 22.737], [4.344, 2.165, 21.217], [2.975, 9.158, 22.679], [9.349, 9.058, 19.029], [0.531, 5.667, 22.743], [6.831, 9.165, 18.431], [5.784, 5.67, 22.737], [6.957, 5.653, 18.02], [1.881, 2.461, 18.394], [6.936, 3.917, 22.303], [2.974, 5.661, 22.691], [5.413, 2.733, 13.508], [0.217, 3.915, 20.93], [9.6, 2.167, 21.209], [3.374, 3.869, 18.596], [2.938, 0.415, 20.732], [5.464, 3.915, 20.921], [2.975, 2.157, 22.696], [0.13, 8.625, 11.699], [9.602, 5.667, 21.206], [7.215, 6.729, 14.687], [0.532, 2.164, 22.747], [1.971, 5.304, 18.08], [4.23, 2.065, 19.115], [9.56, 3.789, 17.27], [4.637, 6.87, 16.638], [2.378, 1.347, 14.888], [0.151, 5.864, 17.461], [5.65, 8.841, 14.856], [10.118, 9.124, 17.108], [5.465, 7.413, 20.911], [4.346, 5.663, 21.216], [2.941, 7.403, 20.731], [8.222, 2.17, 22.675], [7.861, 7.495, 18.674], [8.739, 9.187, 15.501], [4.211, 5.715, 19.144], [1.684, 7.412, 22.316], [1.682, 3.912, 22.323], [8.191, 3.917, 20.718], [9.135, 0.465, 17.277], [7.598, 5.028, 13.435], [8.191, 0.421, 20.718], [6.932, 0.417, 22.3], [9.387, 5.634, 19.113], [0.172, 1.843, 17.652], [8.222, 9.167, 22.667], [3.035, 0.507, 18.398], [1.087, 0.002, 17.799], [4.019, 7.479, 14.412], [2.939, 3.904, 20.739], [0.532, 9.164, 22.744], [4.348, 9.163, 21.209], [8.35, 1.859, 14.976], [1.684, 0.413, 22.318], [0.547, 2.312, 15.705], [0.219, 7.417, 20.922], [8.045, 3.848, 18.638], [5.784, 9.167, 22.73], [8.223, 5.67, 22.67], [1.221, 7.692, 17.535], [8.193, 7.414, 20.715], [3.322, 0.718, 16.481], [9.374, 2.189, 19.187], [5.462, 0.417, 20.915], [7.756, 0.444, 18.678], [3.194, 7.212, 18.205], [3.466, 4.256, 12.538], [2.552, 6.306, 15.11], [4.816, 4.069, 17.093], [7.394, 8.568, 14.398], [3.377, 0.942, 13.236], [9.307, 3.27, 15.262], [1.153, 9.098, 13.258], [2.757, 8.926, 14.414], [6.7, 1.057, 11.773], [9.317, 4.146, 13.624], [5.109, 5.124, 14.464], [6.948, 2.24, 18.372], [3.71, 9.09, 18.821], [5.876, 5.324, 16.344]]}, "structure_after_r2SCAN": {"cell_angstrom": [10.5, 10.5, 28.0], "elements": "O O O O O Si Si O Si Si Si O Si Si O O O Si O Si Si O O Si Si Si O O O O O Si O O O O O O O O Si O O O Si O O O O O O O O Si O O O Si Si O Si Si Si O Si O Si O O O O O Hf O O O Hf O Hf O O O O O O O Hf O O O Hf Hf O O O O Hf O O O O O O Hf Hf O Hf O Hf O O Hf O O Hf Hf O O Hf O Hf O Hf O Hf O Hf O O Hf O Hf O O Hf O O O O O O O Hf Hf O O O Ta O Ta Ta O O O O O O Ta", "tags": "10101100000011110010110100110001001100111010000101011100101101001011011021122222121211221221222121211111111222211122211221121112221212122121121111111111111111", "positions_angstrom": [[9.231, 7.382, 9.933], [6.463, 9.793, 5.253], [8.442, 6.146, 12.262], [7.145, 3.904, 5.634], [4.19, 6.137, 12.442], [9.302, 0.801, 9.004], [5.062, 9.721, 6.092], [4.737, 3.018, 6.177], [2.286, 0.317, 6.171], [1.471, 7.931, 7.44], [6.609, 5.971, 8.527], [3.157, 4.156, 7.907], [4.211, 3.093, 13.826], [1.488, 5.631, 14.522], [1.117, 8.137, 9.051], [2.544, 5.12, 10.424], [5.326, 6.929, 8.152], [5.747, 4.28, 6.369], [1.66, 5.736, 12.86], [3.699, 2.698, 7.367], [10.411, 8.486, 10.107], [4.87, 2.238, 10.986], [3.79, 0.089, 5.535], [2.992, 5.16, 11.996], [8.681, 3.822, 6.202], [6.807, 9.943, 8.521], [9.84, 9.98, 9.786], [9.392, 6.259, 16.732], [4.597, 8.189, 5.982], [6.177, 4.528, 7.92], [0.676, 4.201, 8.546], [3.769, 1.729, 9.966], [8.748, 3.639, 7.822], [8.982, 10.395, 5.314], [0.549, 4.48, 15.169], [6.957, 6.014, 10.097], [1.889, 9.407, 6.883], [8.011, 6.479, 7.806], [9.752, 2.183, 9.741], [7.669, 0.794, 8.883], [2.166, 4.072, 9.218], [4.516, 2.015, 8.586], [6.986, 3.358, 11.901], [9.978, 0.842, 7.53], [9.97, 1.032, 5.915], [5.452, 10.163, 7.631], [8.366, 7.775, 5.491], [2.396, 2.611, 9.921], [2.732, 6.909, 7.188], [2.619, 8.644, 11.652], [0.962, 0.732, 5.307], [7.769, 3.491, 15.117], [3.477, 0.173, 10.252], [3.606, 9.886, 11.671], [9.45, 2.54, 5.555], [2.49, 1.681, 7.045], [7.625, 8.723, 12.282], [7.912, 9.303, 5.832], [6.586, 9.62, 11.462], [6.596, 9.176, 9.896], [9.066, 6.73, 6.546], [8.506, 6.128, 10.597], [4.341, 6.862, 6.842], [4.889, 5.607, 5.938], [6.089, 2.028, 11.98], [9.337, 5.275, 5.864], [9.724, 3.675, 9.103], [5.086, 9.336, 11.954], [0.046, 7.358, 6.876], [0.745, 7.103, 14.742], [9.243, 4.726, 10.245], [7.828, 9.237, 7.466], [9.862, 8.056, 20.781], [3.246, 2.393, 14.885], [1.045, -0.754, 14.036], [0.475, -0.693, 20.502], [7.194, 6.306, 21.872], [6.042, 1.056, 22.311], [4.603, 1.054, 20.792], [3.234, 8.048, 22.254], [9.587, 8.024, 18.608], [0.79, 4.557, 22.317], [7.061, 8.105, 18.006], [6.043, 4.56, 22.311], [7.282, 4.586, 17.671], [2.124, 1.339, 17.946], [7.194, 2.807, 21.877], [3.233, 4.551, 22.265], [5.384, 2.024, 13.442], [0.476, 2.805, 20.505], [9.859, 1.057, 20.784], [3.644, 2.772, 18.129], [3.197, -0.695, 20.306], [5.723, 2.804, 20.495], [3.234, 1.047, 22.27], [0.165, 8.317, 11.707], [9.861, 4.557, 20.78], [7.174, 5.869, 14.478], [0.79, 1.054, 22.321], [2.195, 4.181, 17.724], [4.48, 0.985, 18.701], [9.73, 2.746, 16.813], [5.101, 6.013, 16.453], [2.628, 0.493, 14.697], [0.402, 4.814, 17.173], [5.971, 8.14, 14.461], [10.43, 8.051, 16.53], [5.724, 6.303, 20.486], [4.605, 4.553, 20.791], [3.2, 6.292, 20.306], [8.481, 1.06, 22.249], [8.139, 6.484, 18.256], [8.944, 8.197, 14.97], [4.44, 4.614, 18.734], [1.942, 6.302, 21.89], [1.941, 2.802, 21.897], [8.45, 2.806, 20.292], [9.414, -0.626, 16.793], [7.943, 4.381, 13.219], [8.45, -0.689, 20.292], [7.191, -0.693, 21.875], [9.649, 4.526, 18.725], [0.389, 0.785, 17.188], [8.481, 8.057, 22.242], [3.289, -0.568, 17.969], [1.387, -1.041, 17.194], [4.506, 6.727, 14.352], [3.198, 2.794, 20.313], [0.791, 8.054, 22.318], [4.607, 8.053, 20.783], [8.699, 0.961, 14.4], [1.943, -0.698, 21.893], [0.801, 1.444, 15.312], [0.478, 6.307, 20.496], [8.264, 2.746, 18.239], [6.043, 8.056, 22.304], [8.482, 4.56, 22.244], [1.398, 6.612, 17.372], [8.452, 6.304, 20.289], [3.769, -0.232, 16.125], [9.652, 1.106, 18.749], [5.721, -0.694, 20.49], [8.063, -0.677, 18.234], [3.406, 6.129, 17.822], [3.308, 3.692, 12.602], [2.922, 5.67, 15.246], [5.167, 3.086, 16.735], [7.639, 7.672, 13.859], [3.231, 0.41, 12.86], [9.603, 2.376, 14.781], [1.454, 8.246, 13.141], [3.153, 8.11, 14.143], [6.922, 0.69, 11.684], [9.615, 3.401, 13.189], [5.113, 4.376, 14.345], [7.228, 1.124, 17.967], [3.923, 8.003, 18.417], [6.172, 4.429, 16.03]]}, "run_times": ["melt and quench of 2 cells with the learned potential PET-MAD, 64 runs (158 atoms): 1,997 to 5,531 s each on 4 vCPUs (AMD EPYC, Intel Xeon).", "r²SCAN relaxation, 128 runs (158 atoms): 118 to 1,079 s each on 16 vCPUs (AMD EPYC, Intel Xeon).", "HSE06 single point, 4 runs (158 atoms): 459 to 984 s each on 16 vCPUs (AMD EPYC, Intel Xeon)."]}